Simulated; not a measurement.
{"formula": "C16H40Br6Mg4O5", "space_group": "I-4", "property": "band gap under pressure", "method": {"name": "r²SCAN+rVV10, from cells of slightly less and more volume with the shape and atoms relaxed, at 0 K", "program": "dft", "known_error": "In our tests of r²SCAN on nine mostly stiff crystals without moments, the gap's dE/d ln V was on average 1.0 eV from the measured one and its dE/dP 7 meV per GPa, though a soft crystal's error per GPa can be many times that."}, "notes": ["Its molecules, chains or layers are only weakly bound to one another, so the modulus, and any slope per GPa, is rough.", "The remaining notes are on the crystal's structure and ground state.", "In a crystal of molecules, the gap in r²SCAN+rVV10 was typically 35 to 45% narrower than by G₀W₀ in our tests."], "values": {"gap_slope_with_pressure_meV_per_GPa": 165, "gap_slope_with_log_volume_eV": -1.66, "least_direct_gap_slope_with_log_volume_eV": -1.66, "hydrostatic_bulk_modulus_GPa": 10.0}, "structure": {"cell": {"a": 10.158, "c": 15.146}, "sites": [["Mg", "8g", 0.094, 0.1272, 0.9264], ["H", "8g", 0.0331, 0.1937, 0.5676], ["H", "8g", 0.0728, 0.611, 0.6358], ["H", "8g", 0.0693, 0.744, 0.7117], ["H", "8g", 0.0894, 0.6904, 0.1895], ["H", "8g", 0.0983, 0.1101, 0.414], ["H", "8g", 0.1139, 0.7659, 0.5118], ["H", "8g", 0.1069, 0.2586, 0.3038], ["H", "8g", 0.1426, 0.8205, 0.323], ["H", "8g", 0.1566, 0.6503, 0.3474], ["H", "8g", 0.2005, 0.7552, 0.8311], ["C", "8g", 0.0737, 0.8021, 0.5742], ["C", "8g", 0.1091, 0.71, 0.6487], ["C", "8g", 0.1913, 0.6993, 0.2117], ["C", "8g", 0.1983, 0.7312, 0.3088], ["O", "2a", 0, 0, 0], ["O", "8g", 0.1973, 0.2492, 0.8418], ["Br", "4e", 0, 0, 0.2102], ["Br", "8g", 0.0484, 0.6884, 0.9961]], "relaxed_in": "r²SCAN+rVV10", "starting_structure": "a measured one from the Crystallography Open Database"}, "ground_state": {"method": "r²SCAN+rVV10", "program": "dft", "energy_above_hull_meV_per_atom": 104, "band_gap_eV": 5.66, "magnetic_order": "none"}, "notes_on_the_results": {"notes": ["With 2% less and more volume (steps of 0.02 in ln V), and the shape and atoms relaxed, the pressure changes by +0.22 and −0.18 GPa, which is a bulk modulus of 10.0 GPa. Each 1% of volume changes a by 0.36% and c by 0.27%.", "The r²SCAN+rVV10 gap changes by +34 meV when squeezed and by −32 meV when stretched, so dE/d ln V is −1.66 eV and dE/dP is 165.5 meV per GPa.", "The gap stays direct, so the least direct gap has nearly the same slope.", "The remaining notes are on the crystal's structure and ground state.", "Its volume ends 7% smaller than in the measured structure from which it began. The calculation leaves out thermal and zero-point expansion."]}, "run_times": {"this_property": ["r²SCAN+rVV10 relaxation in a fixed cell, 7 runs (71 atoms, 4×4×4 k-mesh): from 22 s (1 step) to 2.9 min (6 steps) on 16 vCPUs, summing to 8.9 min.", "r²SCAN+rVV10 single point with band energies, 3 runs (71 atoms, 16 k-points, bands at 29 k-points): 35 to 39 s each on 16 vCPUs (Intel Xeon), summing to 1.9 min.", "Together these used 2.9 vCPU-hours."]}}